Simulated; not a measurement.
{"formula": "VGe2", "space_group": "P6_222", "property": "surface energy and work function", "of": {"face": "(1 0 -1 0)", "terminations": ["half a plane of Ge, with V at 0.69 Å beneath it as cut", "half a plane of Ge, with Ge at 0.69 Å beneath it as cut"]}, "method": {"name": "r²SCAN on a slab", "program": "dft", "known_error": "In our r²SCAN tests on four faces of Fe and Ni, work functions were 0.25 to 1.0 eV too low, and Fe's mean surface energy matched measurement; other magnets' are untested."}, "notes": ["The surface stress is rough: in our test on one face of a metal, it went from 0.8 to 1.9 N/m with the mesh and the thickness.", "The moments are sizes, for each element's outermost atoms, however deep those lie. Each is within a sphere whose radius is about 0.4 of its atom's shortest bond, so a change in that bond at the face changes the value by that alone.", "The cut leaves half of one plane on each side, and a face that ends in a whole plane can have very different values.", "The cut breaks 31.8 V–Ge (2.59 to 2.76 Å), 19.1 Ge–Ge (2.59 to 2.76 Å) and 6.4 V–V (3.24 Å) bonds per nm², for the two new faces together.", "The slab's two sides differ, so its energy and stress are their means, and any pair of numbers is in the order of the terminations.", "The slab is bare and stoichiometric. A learned potential (PET-OMat) chose its cut and starting positions, from which r²SCAN relaxed it, with its middle held. A reconstruction may have been missed, and no other thickness was tried."], "caution": "Some of these results are doubtful; see the notes after them.", "structure": {"cell": {"a": 4.775, "c": 6.582}, "sites": [["V", "3c", 0.5, 0, 0], ["Ge", "6i", 0.1662, 0.3324, 0]], "relaxed_in": "r²SCAN", "starting_structure": "a calculated one from the Materials Project", "slab": {"atoms": 54, "thickness_A": 12.4, "surface_cell": {"a": 6.58, "b": 9.55, "gamma": 90.0}}}, "values": {"mean_surface_energy_J_per_m2": 1.33, "work_function_eV": [4.38, 4.52], "mean_tensile_surface_stress_averaged_over_directions_N_per_m": 0.9, "outer_atoms_move_out_from_slab_middle_A": [{"Ge": 0.03}, {"Ge": -0.21}], "moment_within_spheres_of_topmost_atoms_μB": [{"V": 1.91}, {"V": {"least": 0.99, "greatest": 1.35}}], "their_moment_within_spheres_in_the_crystal_μB": [{"V": 0.43}, {"V": 0.43}]}, "ground_state": {"method": "r²SCAN", "program": "dft", "energy_above_hull_meV_per_atom": 95, "magnetic_order": "ferromagnetic"}, "notes_on_the_results": {"notes": ["The slab was started in the crystal's magnetic order, and no other was tried, but the spins of some V atoms near a face turned over.", "Another cut of this face, which the learned potential puts about as low or lower, wasn't calculated to the end or failed a check.", "The remaining notes are on the crystal's structure and ground state.", "Learned potentials relaxed some other structures of this formula and put them higher, and DFT didn't calculate them, so one may still be lower.", "DFT often gives a metal weak moments that the real one lacks, so this one's may not be real."]}, "run_times": {"this_property": ["The learned potential PET-OMat, first guess at the structure, which DFT may not use (9 atoms): 9 s on 4 vCPUs (AMD EPYC).", "The learned potential PET-OMat, screening and relaxations of candidate slabs, 3 runs (at most 96 atoms): from 31 s (1 face) to 2.2 min (14 faces) on 16 vCPUs, summing to 3.4 min.", "r²SCAN relaxation in a fixed cell, with its SCF unconverged, 3 runs (spin-polarised, cell with vacuum): from 33 min (45 atoms, 25 k-points) to 60 min (54 atoms, 24 k-points) on 16 vCPUs, summing to 2.2 h.", "r²SCAN relaxation in a fixed cell, 3 runs (spin-polarised, cell with vacuum): from 91 min (45 atoms, 25 k-points, 5 steps) to 3.5 h (54 atoms, 24 k-points, 5 steps) on 32 vCPUs, summing to 7.7 h.", "r²SCAN relaxation in a fixed cell, 2 runs (spin-polarised, cell with vacuum): 2.2 min (18 atoms, 64 k-points, 3 steps) and 17 min (27 atoms, 48 k-points, 4 steps) on 16 vCPUs.", "r²SCAN single point, 9 runs (spin-polarised): from 60 s (9 atoms, 1,440 k-points) to 1.9 h (54 atoms, 60 k-points, cell with vacuum) on 16 vCPUs, summing to 3.0 h.", "r²SCAN single point (54 atoms, 54 k-points, spin-polarised, cell with vacuum): 25 min on 32 vCPUs (AMD EPYC).", "Together these used 350 vCPU-hours.", "These runs were for 5 cuts of its faces together."]}}